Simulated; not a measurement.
{"formula": "NbFe6Al6", "space_group": "Immm", "property": "magnetic ground state among collinear orders", "method": {"name": "r²SCAN", "program": "dft", "known_error": "On metals of V to Ni other than oxides and halides in our tests, it told rightly whether a magnet has a net moment or is an antiferromagnet in 82 of 96, made strong magnets' net moments 14% too large on average, and gave moments to 13 of 22 that have no magnetic order. Its competing phases and elements may have used any of our builds. Put on one zero, their energies agreed within 0.13 meV per atom in nine of ten, but about one magnetic run in fifty ended in another state."}, "notes": ["The moments are spins alone, and a site's is that within a sphere whose radius is about 0.4 of its atom's shortest bond.", "A label such as Fe1 counts that element's sites, in the structure's order.", "The polarisation is averaged over about 0.1 eV.", "Moments that are too large can reverse the polarisation's sign, as they do in iron.", "r²SCAN puts the magnetic metals Cr, Fe and Co too low in energy beside many of their compounds, so one that has been made can seem unstable, most of all where that element is among its competing phases.", "In our tests r²SCAN made most magnetic metals' net moments too large, a few by over half. A weak moment can be several times too large, and even a large one may not be real."], "caution": "Some of these results are doubtful; see the notes after them.", "values": {"magnetic_order": "ferromagnetic", "kind_of_order_is_decided_in_this_method": false, "net_moment_μB_per_formula_unit": 12.19, "magnetisation_T": 0.81, "site_moments_μB": {"Nb": 0.16, "Fe1": 2.2, "Fe2": 2.15, "Al1": -0.06, "Al2": -0.08, "Al3": -0.08}, "spin_polarisation_at_fermi_level_percent": 11, "list_of_orders": [{"order": "parallel spins", "energy_meV_per_magnetic_atom": 0}, {"order": "spins opposed in none of the Fe1–Fe2 pairs at 2.44 Å, all of the Fe1–Fe1 pairs at 4.10 Å and half of the Fe2–Fe2 pairs at 4.22 Å", "energy_meV_per_magnetic_atom": 5.9}, {"order": "spins opposed in half of the Fe1–Fe2 pairs at 2.44 Å, all of the Fe1–Fe1 pairs at 4.10 Å and all of the Fe2–Fe2 pairs at 4.22 Å", "energy_meV_per_magnetic_atom": 134}, {"order": "spins opposed in all of the Fe1–Fe2 pairs at 2.44 Å, all of the Fe1–Fe1 pairs at 4.10 Å and half of the Fe2–Fe2 pairs at 4.22 Å (1.1 to 2.7 μB on Fe)", "energy_meV_per_magnetic_atom": 304}]}, "structure": {"cell": {"a": 4.904, "b": 8.433, "c": 8.436}, "sites": [["Nb", "2a", 0, 0, 0], ["Fe", "4h", 0, 0.257, 0.5], ["Fe", "8k", 0.25, 0.25, 0.25], ["Al", "4g", 0, 0.3304, 0], ["Al", "4i", 0, 0, 0.3396], ["Al", "4j", 0.5, 0, 0.1757]], "relaxed_in": "r²SCAN", "starting_structure": "a calculated one from the Alexandria database"}, "ground_state": {"method": "r²SCAN", "program": "dft", "energy_above_hull_meV_per_atom": 33}, "notes_on_the_results": {"notes": ["By their coarse meshes of k-points, the list's energies can be several meV off.", "The magnetic order is undecided, since the lowest states are too close to rank with confidence. One of them has a net moment of 0.6 μB per formula unit, and the values are for another.", "This is the lowest state found from 18 collinear starts. The list's distances and energies, per Fe, are from rougher runs with fewer k-points, on the structure relaxed from parallel spins. With the two compared states relaxed and with the full k-points, the best other state lies 0.2 meV per Fe higher. The list leaves out further states, from +136 up.", "The best other state, which lay at +5.9 meV per Fe in the rougher runs, has relaxed into a structure that differs from the ground state's by shifts of up to 0.12 Å. A start with parallel spins that is relaxed from there reaches no clearly lower form."]}}